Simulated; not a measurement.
{"formula": "BaZnSiO4", "space_group": "Cm", "property": "refractive index and optical absorption", "method": {"name": "r²SCAN by independent particles, moved to HSE06's gap, without excitons, local fields, phonons or spin–orbit coupling", "program": "dft", "known_error": "In our tests on 54 crystals with direct gaps over 1.2 eV, it missed the refractive index measured below the gap by 3% on average, while Abbe numbers were about a quarter too high, and absorption near the edge was often only half the measured."}, "notes": ["The remaining notes are on the crystal's structure and ground state.", "The gap in r²SCAN is typically 20 to 30% too narrow, by our tests."], "caution": "The crystal's structure or ground state is in some doubt; see the notes after the results.", "structure": {"cell": {"a": 9.157, "b": 5.585, "c": 5.164, "beta": 123.93}, "sites": [["Ba", "2a", 0, 0, 0], ["Zn", "2a", 0.2782, 0, 0.7747], ["Si", "2a", 0.5215, 0, 0.5176], ["O", "2a", 0.3278, 0, 0.1883], ["O", "2a", 0.498, 0, 0.809], ["O", "4b", 0.1309, 0.2641, 0.5337]], "relaxed_in": "r²SCAN", "starting_structure": "a calculated one from the Open Quantum Materials Database"}, "values": {"refractive_index_at_long_wavelengths": 1.68, "electronic_permittivity": 2.83, "refractive_index_at_589_nm": 1.7, "refractive_index_at_589_nm_by_polarisation": {"at 12° from c": 1.69, "along b": 1.7, "at 46° from a": 1.71}, "birefringence_at_long_wavelengths": 0.02, "birefringence_at_589_nm": 0.021, "abbe_number": 53, "onset_of_direct_absorption_at_1_per_μm_eV": 6.0, "onset_above_band_gap_eV": 0.57, "onset_of_direct_absorption_at_10_per_μm_eV": 6.88, "direct_absorption_at_589_nm_per_μm": 0, "efficiency_of_an_ideal_solar_cell_0.5_μm_thick_by_direct_absorption_percent": 0.0}, "ground_state": {"method": "r²SCAN", "program": "dft", "energy_above_hull_meV_per_atom": 83, "magnetic_order": "none"}, "notes_on_the_results": {"notes": ["Every transition is moved up by 1.09 eV, which makes the least direct gap 5.62 eV, as in HSE06. The band gap in HSE06 is 5.43 eV, and without phonons nothing is absorbed between the two.", "The transition across r²SCAN's least direct gap, at Γ, is forbidden or nearly so: its Kane energy 2|p|²/m is under 0.01 eV. The first transition at that point whose mean Kane energy is 1 eV or more lies 0.40 eV higher.", "Direct absorption that is under 1 per μm, but can still matter in a thick piece, begins at the least direct gap of 5.62 eV.", "Some polarisation reaches 1 per μm at 5.97 eV, and at 6.13 eV all of them do, a spread of 0.16 eV. The first polarisation lies along b and the last at 47° from a, 90° apart.", "Up to 13 eV, the mean ε₂, smoothed by 0.1 eV, has peaks of 2.5 at 8.4 eV, 2.9 at 9.4 eV and 2.9 at 12.7 eV.", "The onsets share the error of HSE06's gap. In our tests on crystals other than halides to which it gave 4 to 6 eV, HSE06 missed 14 measured band gaps by 0.4 eV on average, nearly always too narrow, and 28 edges of absorption by as much, either way.", "The remaining notes are on the crystal's structure and ground state.", "Another structure of this formula, one from the Materials Project in space group P6_3, lies 73 meV per atom below the crystal."]}, "run_times": {"this_property": ["HSE06 single point with band energies (7 atoms, 48 k-points, bands at 1 k-point): 12 s on 16 vCPUs (AMD EPYC).", "r²SCAN single point with independent-particle optics (7 atoms, 144 k-points, 72-point k-mesh for the optics, 54 bands, k·p interpolation between the k-points): 29 s on 4 vCPUs (AMD EPYC).", "r²SCAN single point with independent-particle optics (7 atoms, 144 k-points, 1 k-point for the optics, 20 empty bands): 12 s on 4 vCPUs (AMD EPYC).", "Together these used 5.9 vCPU-minutes."]}}